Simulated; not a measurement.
{"formula": "Ca4Ni3(CN)2C", "space_group": "C2/m", "property": "surface energy and work function", "of": {"face": "(1 0 0)", "termination": "Ca, with N at 0.71 Å beneath it as cut"}, "method": {"name": "r²SCAN on a slab", "program": "dft", "known_error": "In our r²SCAN tests, work functions were 0.2 eV too low on average and up to 0.7 (37 faces of 16 crystals), and five elements' mean surface energies within 21% of measurement; compounds' are untested."}, "notes": ["The surface stress is rough: in our test on one face of a metal, it went from 0.8 to 1.9 N/m with the mesh and the thickness.", "The cut isn't flat, but goes round some atoms.", "The cut breaks 6.0 Ca–C (2.57 Å) and 6.0 Ca–N (2.36 Å) bonds per nm², for the two new faces together.", "The slab is bare and stoichiometric. A learned potential (PET-OMat) chose its cut and starting positions, from which r²SCAN relaxed it. A reconstruction may have been missed, and no other thickness was tried."], "caution": "Some of these results are doubtful; see the notes after them.", "structure": {"cell": {"a": 11.462, "b": 3.695, "c": 9.014, "beta": 111.34}, "sites": [["Ca", "4i", 0.1058, 0, 0.4092], ["Ca", "4i", 0.2639, 0, 0.8367], ["Ni", "2a", 0, 0, 0], ["Ni", "4i", 0.4517, 0, 0.1711], ["C", "2b", 0, 0.5, 0], ["C", "4i", 0.3865, 0, 0.3191], ["N", "4i", 0.3028, 0, 0.3826]], "relaxed_in": "r²SCAN", "starting_structure": "a calculated one, made by putting other elements into a structure from the Materials Project or the Crystallography Open Database and relaxing it with the learned potential PET-OMat", "slab": {"atoms": 24, "thickness_A": 10.7, "surface_cell": {"a": 3.7, "b": 9.01, "gamma": 90.0}}}, "values": {"surface_energy_J_per_m2": 0.9, "work_function_eV": 3.04, "tensile_surface_stress_averaged_over_directions_N_per_m": -0.3, "outer_atoms_move_out_from_slab_middle_A": {"Ca": -0.43}}, "ground_state": {"method": "r²SCAN", "program": "dft", "energy_above_hull_meV_per_atom": 72, "magnetic_order": "none"}, "notes_on_the_results": {"notes": ["Relaxing moves Ca atoms by up to 1.6 Å, so the values are of a face that has rearranged, and may no longer end as it was cut."]}, "run_times": {"this_property": ["The learned potential PET-OMat, first guess at the structure, which DFT may not use (12 atoms): 10 s on 4 vCPUs (AMD EPYC).", "The learned potential PET-OMat, screening and relaxations of candidate slabs, 3 runs (at most 112 atoms): from 69 s (1 face) to 9.6 min (13 faces) on 16 vCPUs (AMD EPYC), summing to 13 min.", "r²SCAN relaxation in a fixed cell, 3 runs (cell with vacuum): from 25 s (24 atoms, 40 k-points, 7 steps) to 2.4 min (72 atoms, 16 k-points, 6 steps) on 16 vCPUs, summing to 3.8 min.", "r²SCAN single point, 6 runs: from 20 s (24 atoms, 90 k-points, cell with vacuum) to 2.5 min (72 atoms, 30 k-points, cell with vacuum) on 16 vCPUs, summing to 5.8 min.", "Together these used 6.0 vCPU-hours.", "These runs were for 3 cuts of its faces together."]}}